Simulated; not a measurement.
{"formula": "Ba3ErRu2O9", "space_group": "P6_3/mmc", "property": "orbital make-up of the electronic states", "method": {"name": "r²SCAN, with Löwdin's projections of the states", "program": "our DFT code", "known_error": "In our tests on 61 crystals, our DFT code and VASP agreed within 0.05 eV on a centre and 1 point on a share nine times in ten, but another choice of orbitals often changes a share by 10 to 60% of itself, and typically moves a centre by 0.1 eV, or by 0.3 for an early metal's d and 0.7 for a metal's p."}, "notes": ["Our DFT code projects the states on free atoms' orbitals, made orthogonal by Löwdin's method, and our own script averages over energy, so counts and shares are approximate.", "A shell's centre is the mean energy of the middle 80% of its filled states, over all its element's atoms, and its marks are the means around their 10% and 90% points. Its count includes its share of the bonds, so a formally empty shell has one too.", "What a shell has below the lowest energy that is counted, as in the 2s bands of N, O and F, is left out, so its count can be short.", "Energies are from the valence-band top, and states are counted down to −12 eV, or −17 for Ba 5p. A shell may have gaps between its marks, so its centre is a mean and needn't be a level. Weight in a distant band can pull a mark far out, and the centre too.", "The shares of the highest filled and the lowest empty state are means over any states that are degenerate with them. Those within 0.3 eV can differ, since a flatter band nearby can outweigh that state.", "The rest of the states lies in shells that aren't named, such as most elements' outer s, or in no orbital, as between the atoms. Most metals' empty p shells aren't projected on, so their neighbours' counts and shares take in part of that weight.", "The empty d shell of Ba is projected on for the shares, and not for the counts.", "The d shells of Ba and Er are wide enough to take in part of the neighbours' states, so their weight in the filled states can be too high.", "These states are calculated without spin–orbit coupling, which would split Ba 5p.", "The remaining notes are on the crystal's structure and ground state.", "Er is calculated as trivalent, with its 4f electrons held in the core, so their moment and levels are left out. Its PAW file is pslibrary's, regenerated with an added f projector that was set by agreement with VASP.", "r²SCAN can choose the wrong magnetic order, or give one to a crystal that really has none."], "caution": "The crystal's structure or ground state is in some doubt; see the notes after the results.", "values": {"filled_shells": {"Ba 5p": {"electrons_per_atom": 5.9, "centre_eV": -12.08, "lower_mark_eV": -12.3, "upper_mark_eV": -11.2}, "Er 5d": {"electrons_per_atom": 1.3, "centre_eV": -3.87, "lower_mark_eV": -6.0, "upper_mark_eV": -1.7}, "Ru 4d": {"electrons_per_atom": 5.7, "centre_eV": -4.39, "lower_mark_eV": -6.4, "upper_mark_eV": -0.5}, "O 2p": {"electrons_per_atom": 5.0, "centre_eV": -3.4, "lower_mark_eV": -5.8, "upper_mark_eV": -1.6}}, "shares_within_0.3_eV_of_the_valence_band_top_percent": {"Ru 4d": 55, "O 2p": 38, "Ba 5d": 3, "Er 5d": 1, "the rest": 2}, "shares_within_0.3_eV_of_the_conduction_band_bottom_percent": {"Ru 4d": 67, "O 2p": 26, "Ba 5d": 3, "Er 5d": 2, "the rest": 2}, "shares_of_the_highest_filled_state_percent": {"O 2p": 48, "Ru 4d": 46, "Ba 5d": 3, "Er 5d": 1, "the rest": 2}, "shares_of_the_lowest_empty_state_percent": {"Ru 4d": 70, "O 2p": 22, "Er 5d": 4, "Ba 5d": 2, "the rest": 2}}, "structure": {"cell": {"a": 5.895, "c": 14.387}, "sites": [["Ba", "2b", 0, 0, 0.25], ["Ba", "4f", "1/3", "2/3", 0.0967], ["Er", "2a", 0, 0, 0], ["Ru", "4f", "1/3", "2/3", 0.6612], ["O", "6h", 0.5111, 0.0222, 0.25], ["O", "12k", 0.175, 0.35, 0.5877]], "relaxed_in": "r²SCAN", "starting_structure": "a measured one from the Crystallography Open Database"}, "ground_state": {"method": "r²SCAN", "program": "our DFT code", "energy_above_hull_meV_per_atom": 0, "magnetic_order_without_4f_moments": "antiferromagnetic"}, "notes_on_the_results": {"notes": ["The highest energy at which Ba 5p holds most of the states is −11.79 eV, and the next band begins 5.05 eV above that.", "The remaining notes are on the crystal's structure and ground state.", "Without a U, the gap in r²SCAN of a compound with moments on an open d shell can be several times too narrow.", "The ground state leaves out spin–orbit coupling, which is strong on Ru, and can change or remove the moments, and with them the order and any gap."]}, "run_times": {"this_property": ["Our DFT code, r²SCAN single point with density of states, 2 runs (30 atoms, 108 k-points, 484-point k-mesh for the density of states, spin-polarised): 2.0 to 2.4 min each on 16 vCPUs (AMD EPYC).", "Of these, the runs added for the analysis of the shells (methods run: r²SCAN) used 32 vCPU-minutes.", "Of these, the runs added for the analysis of the band edges (methods run: r²SCAN) used 38 vCPU-minutes.", "A calculation may also rest on runs that weren't added for it."]}}